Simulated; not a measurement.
{"formula": "Ca2Pd3ZnGa4", "space_group": "P-4m2", "property": "orbital make-up of the electronic states", "method": {"name": "r²SCAN, with Löwdin's projections of the states", "program": "our DFT code", "known_error": "In our tests on 61 crystals, our DFT code and VASP agreed within 0.05 eV on a centre and 1 point on a share nine times in ten, but another choice of orbitals often changes a share by 10 to 60% of itself, and typically moves a centre by 0.1 eV, or by 0.3 for an early metal's d and 0.7 for a metal's p."}, "notes": ["Our DFT code projects the states on free atoms' orbitals, made orthogonal by Löwdin's method, and our own script averages over energy, so counts and shares are approximate.", "A shell's centre is the mean energy of the middle 80% of its filled states, over all its element's atoms, and its marks are the means around their 10% and 90% points. Its count includes its share of the bonds, so a formally empty shell has one too.", "In our tests against measurement (in arXiv:1505.05245 and arXiv:2007.11150), r²SCAN put the d states of Zn and Cd 1.6 to 3.2 eV too high.", "Energies are from the Fermi level, and states are counted down to −12 eV, or −17 for Zn 3d, Ga 4s and Ga 4p. A shell may have gaps between its marks, so its centre is a mean and needn't be a level. Weight in a distant band can pull a mark far out, and the centre too.", "Densities of states are of both spins, and are converged to about 5%, except beside narrow peaks and in dips. Those at the Fermi level are averaged over about 0.1 eV, so beside a steep edge they take in its tail.", "The rest of the states lies in shells that aren't named, such as most elements' outer s, or in no orbital, as between the atoms. Most metals' empty p shells aren't projected on, so their neighbours' counts and shares take in part of that weight.", "The empty d shell of Ca is projected on for the shares, and not for the counts.", "The d shell of Ca is wide enough to take in part of the neighbours' states, so its weight at the Fermi level can be too high."], "structure": {"cell": {"a": 4.27, "c": 10.366}, "sites": [["Ca", "2g", 0, 0.5, 0.2485], ["Pd", "1a", 0, 0, 0], ["Pd", "2g", 0, 0.5, 0.6309], ["Zn", "1b", 0.5, 0.5, 0], ["Ga", "1c", 0.5, 0.5, 0.5], ["Ga", "1d", 0, 0, 0.5], ["Ga", "2g", 0, 0.5, 0.8697]], "relaxed_in": "r²SCAN", "starting_structure": "a calculated one from the Alexandria database"}, "values": {"filled_shells": {"Pd 4d": {"electrons_per_atom": 9.3, "centre_eV": -3.52, "lower_mark_eV": -4.8, "upper_mark_eV": -2.2}, "Zn 3d": {"electrons_per_atom": 9.9, "centre_eV": -7.59, "lower_mark_eV": -8.0, "upper_mark_eV": -7.1}, "Ga 4s": {"electrons_per_atom": 1.3, "centre_eV": -6.51, "lower_mark_eV": -8.8, "upper_mark_eV": -1.5}, "Ga 4p": {"electrons_per_atom": 2.5, "centre_eV": -2.78, "lower_mark_eV": -6.3, "upper_mark_eV": -0.4}}, "states_at_the_fermi_level_per_eV_per_atom": 0.46, "mean_states_per_eV_per_atom_in_ranges_from_the_fermi_level": {"−1.5 to 0 eV": 0.42, "−0.3 to 0 eV": 0.43, "0 to 0.3 eV": 0.49, "0 to 1.5 eV": 0.39}, "shares_at_the_fermi_level_percent": {"Ga 4p": 51, "Ca 3d": 18, "Pd 4d": 15, "Ga 4s": 6, "the rest": 9}, "states_at_the_fermi_level_per_eV_per_atom_of_its_element": {"Ca 3d": 0.42, "Pd 4d": 0.24, "Zn 3d": 0.014, "Ga 4s": 0.065, "Ga 4p": 0.59}}, "ground_state": {"method": "r²SCAN", "program": "our DFT code", "energy_above_hull_meV_per_atom": 35, "magnetic_order": "none"}, "notes_on_the_results": {"notes": ["Within 1.5 eV of the Fermi level the density of states, per eV and atom and averaged over about 0.1 eV, is highest (0.50) at +0.15 eV. Within 1.5 eV of the Fermi level it is lowest (0.30) at the upper end of that range."]}, "run_times": {"this_property": ["Our DFT code, r²SCAN single point with density of states, 2 runs (10 atoms, 256 k-points, 1,575-point k-mesh for the density of states): 27 to 32 s each on 16 vCPUs (AMD EPYC).", "Of these, the runs added for the analysis of the shells (methods run: r²SCAN) used 7.2 vCPU-minutes.", "Of these, the runs added for the analysis of the Fermi level (methods run: r²SCAN) used 8.5 vCPU-minutes.", "A calculation may also rest on runs that weren't added for it."]}}